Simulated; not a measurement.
{"formula": "KAgO", "space_group": "I4/mmm", "property": "point defect", "of": {"defect": "interstitial H"}, "method": {"name": "r²SCAN supercell at one k-point, searched from several starting structures in PBEsol, corrected for its size, and set against HSE06's band edges", "program": "VASP 6.6.1, with our DFT code for the band edges and the permittivity, and pydefect 0.10.1 for the correction"}, "notes": ["Charges from +1 to −1 were calculated, in a supercell of 48 atoms whose images lie 10.9 Å apart. There, at one mean-value k-point, away from Γ, VASP relaxed ten defect structures with PBEsol, and then, with r²SCAN, the best at each charge that the defect held. A relaxation stops, often at its first step in the second functional, once it is predicted to gain under 4 meV more in the first or 8 meV in the second, and that gain is counted. One that runs out of steps may have up to 50 meV left. The size correction (after Kumagai and Oba) uses a static permittivity of 5.0 to 6.3 by axis.", "H₂ and O₂ are taken as no richer than at 1000 K and 1 bar, and all else is at 0 K. Steam and hydrogen's other gaseous compounds are counted only as solids at 0 K, so in a crystal that hydrogen reduces easily the true formation energy is higher.", "Only its likeliest places were calculated, so a lower one may have been missed. Only the nearest neighbours are listed, so longer bonds may be left out. HSE06 often makes so wide a gap too narrow, by a few tenths of an eV or, in the widest, by over 2 eV, so levels may lie further from one edge or both than is given, and one just inside the true gap may be missed. The edges' error also passes into the formation energies of charged states, and of those with a shallow or localised carrier.", "The remaining notes are on the crystal's structure and ground state.", "r²SCAN puts Cu's and Ag's filled d levels too high, so such a compound's gap is typically 0.8 to 1.5 eV too narrow, and can close."], "caution": "Some of these results are doubtful; see the notes after them.", "values": {"host_band_gap_eV": 2.94, "stable_charges": null, "transition_levels": [{"charges": "+1/0", "above_valence_band_eV": null, "below_conduction_band_eV": null}, {"charges": "0/-1", "above_valence_band_eV": null, "below_conduction_band_eV": null}], "formation_energy_with_fermi_level_at_valence_band_top_eV": {"+1": 0.28, "0": null, "-1": 4.84}, "formation_energy_with_fermi_level_in_mid_gap_eV": null, "growth_for_these_energies": {"favours_the_defect": "most", "chemical_potentials_from_elements_at_0_K_eV": {"H": -1.66}, "in_equilibrium_with": ["elemental Ag", "solid KOH from the Materials Project"]}, "unpaired_electrons": {"+1": 0, "0": 1, "-1": 0}}, "structure": {"cell": {"a": 9.837, "c": 5.447}, "sites": [["K", "8i", 0.3213, 0, 0], ["Ag", "8h", 0.3513, 0.3513, 0], ["O", "8j", 0.2049, 0.5, 0]], "relaxed_in": "r²SCAN", "starting_structure": "a measured one from the Crystallography Open Database"}, "ground_state": {"method": "r²SCAN", "program": "our DFT code", "energy_above_hull_meV_per_atom": 0, "magnetic_order": "none"}, "notes_on_the_results": {"notes": ["Aligned by the mean electrostatic potential, HSE06's valence-band top lies 0.75 eV below r²SCAN's, and its conduction-band bottom 0.31 eV above r²SCAN's, whose gap is 1.88 eV with the supercell's settings. Unless it is said below, a deep level stays put while those edges move, so its depth changes by that edge's shift.", "The charges' crossing (+1/−1) lies 2.28 eV above the valence-band top.", "At a charge of +1, it has 1 O at 0.96 Å. At a charge of −1, it has 4 K at 2.95 Å and 8 Ag at 3.34 to 3.59 Å. At a charge of 0 the defect has the localised electron. It is shared by two Ag, which close from 3.00 to 2.75 Å and hold 28% and 17% of its orbital.", "From H₂ gas at 1000 K and 1 bar, whatever else that would form, H⁺ costs −0.67 eV with the Fermi level at the valence-band top.", "The following capture's numbers are only for information, and aren't settled, since the energy of one of its two charges isn't. At a charge of 0 the defect can capture a hole from the valence-band top, which frees 1.89 eV. The atoms then move, by 9.6 amu^½ Å in mass-weighted distance, and give 0.94 eV to phonons, so the emission peaks at 0.95 eV. Of that relaxation, 0.18 eV is the correction for the cell's size, mostly for the ions' polarisation beyond it. The motion and its forces are only those within the cell. By the forces that set off that motion, the phonons' mean energy is 28 meV, and so the Huang–Rhys factor is 34. That makes the band 0.38 eV wide at half its height in the cold, and 0.54 eV at 300 K. The two states' parabolas cross 0.24 eV up, which is the classical barrier to capture without light. Any error in HSE06's gap passes into these energies.", "At a charge of 0 the electron is loosely trapped. In our tests such ones came out up to 1.1 eV deeper than in HSE06, so that charge's energy and levels aren't settled. That charge may be the lowest in mid-gap, so the energy there isn't settled.", "These numbers aren't settled, and are only for information. The charges that came out stable are +1, 0 and −1. With the Fermi level at the valence-band top, the formation energy came out at 2.17 eV at a charge of 0. A localised carrier's energy is from an orbital of the distorted cell without it, and moves with its band edge from r²SCAN to HSE06. Counted from the valence-band top, the runs put the level (+1/0) at 1.89 eV and the level (0/−1) at 2.67 eV. In mid-gap the formation energy came out at 1.75 eV."], "on_the_method": {"known_error": "This sort of defect wasn't checked systematically, but donors' levels deeper than 0.1 eV were 0.4 eV from measured ones on average, and anion vacancies' 0.6 eV; formation energies were 0.5 eV off for Schottky and Frenkel pairs, nearly all in halides, and a like calculation of neutral oxygen vacancies was 0.8 eV off."}}, "run_times": {"this_property": ["Our DFT code, r²SCAN single point (12 atoms, 45 k-points): 5 s on 4 vCPUs (Intel Xeon).", "Our DFT code, HSE06 single point with band energies (12 atoms, 45 k-points, bands at 2 k-points): 47 s on 16 vCPUs (Intel Xeon).", "Our DFT code, r²SCAN single point with band energies (12 atoms, 81 k-points, bands at 4 k-points): 7 s on 4 vCPUs (Intel Xeon).", "Our DFT code, r²SCAN DFPT Γ-point phonons, permittivity and Born charges with their ground state (12 atoms, 81 k-points, further k-points of its own for the field's response): 36 s on 16 vCPUs (AMD EPYC).", "pydefect, finite-size charge corrections, 18 runs: 1 to 3 s each on 4 vCPUs, summing to 37 s.", "Its runs, timed or not, include those on the perfect crystal, and any on an element, but not those behind its hull of competing phases."]}}